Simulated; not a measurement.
{"formula": "MgTi11O20", "space_group": "Pm", "property": "effective masses", "method": {"name": "r²SCAN+U without spin–orbit coupling or phonons, as the bare bands' conductivity masses, averaged over each edge's carriers at 300 K", "program": "The DFT code and BoltzTraP2 26.3.1"}, "notes": ["A carrier's mass is the harmonic mean over directions.", "The distance to the next band is the least at one k-point, among the states within 0.1 eV of the edge.", "A density-of-states mass is that of one band with both spins which would hold as many carriers.", "The moments are held in their order, which a real crystal may have lost at 300 K. Another order, even of nearly the same energy, can halve or double a heavy mass.", "Values are capped at 50 mₑ. A heavier mass is only rough, and the interpolation's noise can make it far too light.", "The calculated cell is nearly 4 copies of a smaller one. That folds the bands, so the next band can be the same one, brought from another wavevector.", "These masses can depend strongly on the U, and with the same U two codes differed by a quarter in one of our tests. Real carriers in such a crystal may hop as small polarons, which are left out.", "The remaining notes are on the crystal's structure and ground state.", "r²SCAN+U can choose the wrong magnetic order, or give one to a crystal that really has none.", "A U can give moments to a compound with one d electron that really has none, as it does the metal SrVO₃, and VO₂, whose ions really pair.", "With a U, an order of the d orbitals can distort a crystal far more than it really does."], "caution": "Some of these results are doubtful; see the notes after them.", "structure": {"cell": {"a": 7.536, "b": 10.024, "c": 10.569, "beta": 109.93}, "sites": [["Mg", "1a", 0, 0, 0], ["Mg", "1b", 0.3117, 0.5, 0.541], ["Ti", "1a", 0.0039, 0, 0.5018], ["Ti", "1a", 0.4892, 0, 0.2444], ["Ti", "1a", 0.5077, 0, 0.7462], ["Ti", "1b", 0.3003, 0.5, 0.0379], ["Ti", "1b", 0.8022, 0.5, 0.7887], ["Ti", "1b", 0.8043, 0.5, 0.2861], ["Ti", "2c", 0.3314, 0.1858, 0.9943], ["Ti", "2c", 0.336, 0.191, 0.498], ["Ti", "2c", 0.4678, 0.3127, 0.7947], ["Ti", "2c", 0.4693, 0.3122, 0.292], ["Ti", "2c", 0.8328, 0.1843, 0.2458], ["Ti", "2c", 0.8401, 0.1864, 0.7453], ["Ti", "2c", 0.9672, 0.3098, 0.0436], ["Ti", "2c", 0.974, 0.3182, 0.5406], ["O", "1a", 0.284, 0, 0.0653], ["O", "1a", 0.2971, 0, 0.5592], ["O", "1a", 0.7865, 0, 0.3205], ["O", "1a", 0.7949, 0, 0.8088], ["O", "1b", 0.0107, 0.5, 0.9739], ["O", "1b", 0.0187, 0.5, 0.4655], ["O", "1b", 0.5101, 0.5, 0.2254], ["O", "1b", 0.5195, 0.5, 0.7303], ["O", "2c", 0.0543, 0.1908, 0.9077], ["O", "2c", 0.0652, 0.1822, 0.4177], ["O", "2c", 0.2411, 0.3239, 0.1325], ["O", "2c", 0.2604, 0.315, 0.6295], ["O", "2c", 0.3794, 0.3707, 0.926], ["O", "2c", 0.3852, 0.3615, 0.4294], ["O", "2c", 0.421, 0.1347, 0.3588], ["O", "2c", 0.4326, 0.134, 0.8521], ["O", "2c", 0.5472, 0.1826, 0.1623], ["O", "2c", 0.5644, 0.1817, 0.6573], ["O", "2c", 0.7392, 0.3196, 0.3713], ["O", "2c", 0.7446, 0.3171, 0.8759], ["O", "2c", 0.8737, 0.3694, 0.1727], ["O", "2c", 0.8763, 0.3638, 0.6799], ["O", "2c", 0.926, 0.1405, 0.1065], ["O", "2c", 0.9311, 0.1316, 0.6148]], "relaxed_in": "r²SCAN+U (U = 1.4 eV on Ti)", "starting_structure": "a calculated one from the Materials Project"}, "values": {"electron_mass_mₑ": 21, "electron_masses_by_direction_mₑ": {"at 6° from [101]": 9.9, "along b": 35, "at 14° from [10−1]": "over 50"}, "electron_density_of_states_mass_mₑ": 9.5, "effective_density_of_conduction_states_at_300_K_per_cm3": 7.3e+20, "distance_to_the_next_conduction_band_of_its_spin_eV": 0.0, "distance_to_the_conduction_bottom_of_the_other_spin_eV": 0.02, "hole_mass_mₑ": 12, "hole_masses_by_direction_mₑ": {"along b": 4.1, "at 5° from c": "over 50", "at 5° from the normal to the bc plane": "over 50"}, "hole_density_of_states_mass_mₑ": 7.2, "effective_density_of_valence_states_at_300_K_per_cm3": 4.9e+20, "distance_to_the_next_valence_band_of_its_spin_eV": 0.02, "distance_to_the_valence_top_of_the_other_spin_eV": 0.18}, "ground_state": {"method": "r²SCAN+U", "program": "dft", "energy_above_hull_meV_per_atom": 1, "magnetic_order": "ferrimagnetic", "kind_of_order_is_decided_in_this_method": false}, "notes_on_the_results": {"notes": ["Electrons: 9.94 mₑ at 6° from [101], 34.9 along b and 60 at 14° from [10−1], with a harmonic mean of 20.6. Their density-of-states mass, that of one band with both spins which would hold as many carriers as all their valleys do, is 9.47 mₑ. At the edge's own wavevector, the next band of its spin lies 0.03 eV higher. Among the states within 0.1 eV of the edge, that vertical distance falls to zero. The other spin's edge lies about 0.02 eV higher.", "Holes: 4.13 mₑ along b, 550 at 5° from c and over 1200 at 5° from the normal to the bc plane, with a harmonic mean of 12.3. Their density-of-states mass, that of one band with both spins which would hold as many carriers as all their valleys do, is 7.21 mₑ. At the edge's own wavevector, the next band of its spin lies 0.13 eV lower. Among the states within 0.1 eV of the edge, that vertical distance falls to about 0.02 eV. The other spin's edge lies about 0.18 eV lower.", "The gap of these bands, 0.57 eV, is well under HSE06's, 1.25, but HSE06 can overstate the gaps of such compounds, so either may be the nearer.", "The real crystal may be a metal, without these band edges.", "The remaining notes are on the crystal's structure and ground state.", "The crystal's relaxation began in space group P2_1/m with 64 atoms in the primitive cell, and didn't keep that symmetry.", "The magnetic order is undecided, since the runs disagree on how the lowest states rank.", "Against the structure on which the magnetic orders were first compared, the lowest one's relaxation shifts atoms by up to 0.15 Å."], "on_the_method": {"known_error": "We have no test on magnets or on bands as narrow as its electrons' and holes', whose masses depend strongly on the functional and the U, and whose real carriers often hop as small polarons."}}, "run_times": {"this_property": ["r²SCAN+U single point with band energies, 4 runs (64 atoms, 48 k-points, spin-polarised): from 2.4 min (bands at 26 k-points) to 18 min (bands at 320 k-points) on 16 vCPUs (AMD EPYC), summing to 48 min.", "BoltzTraP2, band interpolation and Boltzmann transport (64 atoms, 39 bands, 166 irreducible k-points): 9 s on 4 vCPUs (AMD EPYC).", "Together these used 13 vCPU-hours."]}}